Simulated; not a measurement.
{"material": "amorphous Ti₁O₁.₂₂N₀.₅₂ on 4H-SiC", "family": "amorphous insulators on GaN and silicon carbide", "design": {"channel": "4H-SiC", "host": "Ti", "guest": null, "share": 0.1, "nitrogen": 0.3}, "what": "one cell of amorphous Ti₁O₁.₂₂N₀.₅₂", "formula": "Ti39N20O48", "method": "Quenched from the melt with the learned potential PET-MAD, which also gave the vibrations, and relaxed with its cell in r²SCAN (our DFT code). The gap with vibrations is from one snapshot, so its difference from the gap at rest is noisy. A gap is at Γ. It passes over one filled level for every 20 anions, and up to as many empty ones that are spread over fewer than ten atoms. The number of empty levels that are passed over is 0 in r²SCAN, 0 in HSE06, and in dielectric-dependent PBE0 0 at rest and 1 in the snapshot. So those four gaps may not all end on the same level. With no empty level passed over in each, and the same filled ones, the gaps would be 2.36, 3.32, 3.37 and 3.00 eV. Our DFT code is version 0.2.0, and VASP is version 6.6.1, in our patched build r10. PET-MAD gives forces in two ways, as the gradient of its energy and by a quicker direct prediction, which needn't agree with it. This cell was quenched with the gradient, and the glasses in the method's own check against measurements with the direct forces. The optical permittivity is from r²SCAN in VASP.", "check_against_measurements": {"summary": "Barriers for holes were compared with 18 photoemission values from three groups, mostly of simple oxides on GaN. A change of insulator within one group's values was 0.63 eV off, against 1.03 eV for predicting no change, but among the metal oxides alone it was hardly better than predicting no change. Barriers for electrons failed the same check (1.6 eV off, no better than no change), and oxynitrides, the interface's own dipole and the other properties are unchecked.", "properties": {"barrier for holes": {"bar": "missed, with an error in a change of 0.63 eV, where 0.5 was allowed and predicting no change gives 1.03", "least_change_taken_as_resolved": "0.65 eV"}}, "failed": {"barrier for electrons": "an error in a change of 1.63 eV, against a bar of 0.50 and 1.60 for predicting no change"}}, "known_limit": "Against 12 measured cases on GaN and SiC, ten of this method's conduction edges were within about 0.8 eV, as often high as low. MgO's was about 3 eV too low, and that of an oxide of Al and Ti 1.5 eV too high. So a change in the barrier for electrons between insulators was no better than predicting none.", "caveats": ["By our own rule, a cell is partly crystallised if its cations' strongest Bragg peak is over half a perfect crystal's. Glassy ones have 0.15 to 0.4 of it, and some lie between.", "The hybrid's gaps of these glasses can miss those of real films by about 2 eV either way. Silica's is 9.9 eV against a measured 8.9 (Afanas'ev and Stesmans, 2000), and MgO's barriers on GaN are 2.3 eV for holes and 0.1 for electrons, against a measured 1.2 and 2.8 (Supardan and colleagues, 2019)."], "quench_ps": 14.1, "partly_crystallised": false, "density_g_cm3": 3.576, "optical_permittivity_zz": 6.09, "gap_ev": {"r2scan": 2.361, "hse06": 3.318, "dielectric_dependent_pbe0": 3.373, "dielectric_dependent_pbe0_with_vibrations": 3.265}, "cations": {"Ti": {"anions_around": 5.231, "median_bond_angstrom": 1.951}}, "largest_force_left_ev_angstrom": 0.021, "structure_from_learned_potential": {"lattice_angstrom": [[11.069, 0.0, 0.0], [0.0, 11.069, 0.0], [0.0, 0.0, 11.069]], "sites_fractional": [["O", 0.296, 0.4532, 0.7999], ["O", 0.9346, 0.6878, 0.3041], ["N", 0.8584, 0.3798, 0.9056], ["O", 0.2463, 0.9663, 0.999], ["N", 0.4824, 0.0766, 0.0849], ["N", 0.8466, 0.8036, 0.7457], ["Ti", 0.2941, 0.2017, 0.2815], ["Ti", 0.2558, 0.5763, 0.9075], ["Ti", 0.7098, 0.9304, 0.2753], ["O", 0.6956, 0.6788, 0.5343], ["Ti", 0.0812, 0.7067, 0.0668], ["O", 0.5801, 0.7668, 0.7611], ["N", 0.0542, 0.5569, 0.1498], ["Ti", 0.3616, 0.1496, 0.9967], ["Ti", 0.5806, 0.7472, 0.4253], ["O", 0.5781, 0.115, 0.8453], ["Ti", 0.7202, 0.7029, 0.701], ["O", 0.2994, 0.5743, 0.2697], ["O", 0.5329, 0.5782, 0.1443], ["O", 0.8358, 0.9256, 0.3993], ["Ti", 0.6869, 0.6319, 0.1696], ["Ti", 0.0236, 0.2509, 0.342], ["Ti", 0.9878, 0.4732, 0.993], ["O", 0.4252, 0.3111, 0.2242], ["N", 0.758, 0.9673, 0.9065], ["N", 0.1665, 0.2087, 0.4232], ["Ti", 0.167, 0.4794, 0.3207], ["O", 0.751, 0.5266, 0.3143], ["O", 0.3613, 0.7972, 0.2465], ["N", 0.4214, 0.3061, 0.9655], ["Ti", 0.7004, 0.4076, 0.8277], ["O", 0.5327, 0.9281, 0.3338], ["O", 0.6471, 0.943, 0.1212], ["O", 0.7504, 0.179, 0.0418], ["Ti", 0.1849, 0.311, 0.5588], ["N", 0.0754, 0.5982, 0.9062], ["Ti", 0.8137, 0.8538, 0.0195], ["N", 0.2903, 0.012, 0.2608], ["O", 0.268, 0.7254, 0.4508], ["Ti", 0.4514, 0.0083, 0.4723], ["N", 0.2455, 0.7165, 0.0343], ["O", 0.7192, 0.559, 0.7779], ["O", 0.0818, 0.8855, 0.4223], ["Ti", 0.3841, 0.319, 0.7946], ["Ti", 0.0011, 0.7168, 0.7699], ["Ti", 0.0997, 0.94, 0.5929], ["Ti", 0.3722, 0.658, 0.1496], ["N", 0.0278, 0.3379, 0.6507], ["O", 0.3262, 0.151, 0.8322], ["O", 0.5464, 0.3332, 0.7417], ["Ti", 0.1685, 0.0112, 0.1475], ["O", 0.3516, 0.5133, 0.036], ["Ti", 0.0913, 0.2651, 0.1075], ["Ti", 0.5777, 0.2429, 0.323], ["O", 0.4554, 0.8209, 0.0367], ["O", 0.8607, 0.9077, 0.177], ["O", 0.4372, 0.1582, 0.3825], ["O", 0.7626, 0.2702, 0.7264], ["N", 0.9298, 0.3392, 0.1651], ["O", 0.6831, 0.1038, 0.3636], ["O", 0.0404, 0.1211, 0.2062], ["O", 0.0917, 0.3487, 0.9618], ["Ti", 0.3538, 0.5872, 0.4715], ["Ti", 0.3301, 0.8381, 0.9336], ["O", 0.9372, 0.1129, 0.81], ["O", 0.159, 0.0746, 0.6744], ["O", 0.3646, 0.9177, 0.77], ["O", 0.9817, 0.6045, 0.6469], ["Ti", 0.9258, 0.2709, 0.7787], ["O", 0.7167, 0.7252, 0.0371], ["Ti", 0.46, 0.9333, 0.1716], ["Ti", 0.3171, 0.0675, 0.6881], ["N", 0.1041, 0.824, 0.7061], ["O", 0.5036, 0.8485, 0.546], ["Ti", 0.6702, 0.504, 0.4518], ["O", 0.0996, 0.8472, 0.1925], ["N", 0.1718, 0.3355, 0.2384], ["O", 0.7936, 0.4562, 0.5548], ["O", 0.9398, 0.9974, 0.5949], ["Ti", 0.7734, 0.34, 0.0794], ["O", 0.3364, 0.6994, 0.8261], ["N", 0.0029, 0.4357, 0.3886], ["Ti", 0.9181, 0.5034, 0.2452], ["N", 0.6804, 0.763, 0.2845], ["Ti", 0.8408, 0.9797, 0.7552], ["O", 0.4103, 0.6258, 0.6219], ["O", 0.727, 0.0531, 0.64], ["O", 0.4874, 0.0941, 0.6145], ["O", 0.3166, 0.2544, 0.6416], ["O", 0.6036, 0.3468, 0.4406], ["Ti", 0.8189, 0.0648, 0.4896], ["Ti", 0.6461, 0.067, 0.9963], ["Ti", 0.9622, 0.8393, 0.3027], ["Ti", 0.4364, 0.7725, 0.6907], ["O", 0.6313, 0.4091, 0.9775], ["Ti", 0.2443, 0.869, 0.3721], ["N", 0.2364, 0.172, 0.1051], ["O", 0.9654, 0.7972, 0.9767], ["O", 0.6435, 0.3311, 0.191], ["N", 0.2956, 0.9674, 0.5112], ["O", 0.8992, 0.1928, 0.4386], ["Ti", 0.4825, 0.4005, 0.0868], ["Ti", 0.9556, 0.4668, 0.5615], ["O", 0.8143, 0.5253, 0.0998], ["Ti", 0.6128, 0.1731, 0.7048], ["N", 0.5182, 0.595, 0.4077], ["N", 0.2421, 0.454, 0.4763]]}, "structure_after_r2scan": {"lattice_angstrom": [[10.91, -0.146, 0.365], [-0.146, 11.0, 0.282], [0.365, 0.282, 11.302]], "sites_fractional": [["O", 0.2997, 0.4747, 0.7834], ["O", 0.9352, 0.676, 0.3229], ["N", 0.8711, 0.3785, 0.9041], ["O", 0.2421, 0.9686, 0.9984], ["N", 0.474, 0.0775, 0.0632], ["N", 0.8542, 0.7977, 0.7293], ["Ti", 0.2954, 0.2062, 0.2605], ["Ti", 0.2436, 0.5834, 0.8989], ["Ti", 0.6953, 0.9083, 0.2936], ["O", 0.6807, 0.6545, 0.5515], ["Ti", 0.0599, 0.738, 0.0448], ["O", 0.588, 0.778, 0.7704], ["N", 0.995, 0.5927, 0.1125], ["Ti", 0.3514, 0.1477, 0.977], ["Ti", 0.5501, 0.7121, 0.4571], ["O", 0.5773, 0.1246, 0.8371], ["Ti", 0.7175, 0.6987, 0.7058], ["O", 0.2572, 0.5738, 0.2602], ["O", 0.5097, 0.569, 0.1594], ["O", 0.8291, 0.906, 0.4082], ["Ti", 0.6619, 0.6135, 0.1952], ["Ti", 0.0127, 0.2457, 0.3235], ["Ti", 0.9822, 0.501, 0.9714], ["O", 0.4149, 0.318, 0.1956], ["N", 0.7399, 0.953, 0.906], ["N", 0.176, 0.2425, 0.4037], ["Ti", 0.1779, 0.444, 0.3484], ["O", 0.7451, 0.5198, 0.334], ["O", 0.3466, 0.7984, 0.2225], ["N", 0.403, 0.3121, 0.9475], ["Ti", 0.7081, 0.4017, 0.8427], ["O", 0.503, 0.9328, 0.3228], ["O", 0.6443, 0.9479, 0.1323], ["O", 0.7522, 0.1764, 0.026], ["Ti", 0.1858, 0.2856, 0.5648], ["N", 0.0633, 0.6315, 0.8818], ["Ti", 0.7929, 0.856, 0.0386], ["N", 0.2878, 0.0152, 0.2522], ["O", 0.3569, 0.7228, 0.4377], ["Ti", 0.4739, 0.0078, 0.4686], ["N", 0.232, 0.7159, 0.0262], ["O", 0.7227, 0.5585, 0.7961], ["O", 0.1097, 0.8651, 0.4136], ["Ti", 0.3829, 0.3366, 0.782], ["Ti", 0.013, 0.7215, 0.7338], ["Ti", 0.1205, 0.9513, 0.5695], ["Ti", 0.3465, 0.6525, 0.1422], ["N", 0.0301, 0.3286, 0.6489], ["O", 0.3085, 0.1636, 0.8187], ["O", 0.5547, 0.3468, 0.7412], ["Ti", 0.1616, 0.0116, 0.1513], ["O", 0.3529, 0.529, 0.017], ["Ti", 0.1021, 0.2926, 0.0921], ["Ti", 0.6051, 0.2219, 0.3685], ["O", 0.456, 0.8266, 0.0231], ["O", 0.8443, 0.887, 0.1958], ["O", 0.4447, 0.168, 0.375], ["O", 0.7683, 0.2755, 0.7338], ["N", 0.9351, 0.3335, 0.1699], ["O", 0.6655, 0.0664, 0.4037], ["O", 0.041, 0.1125, 0.2286], ["O", 0.1245, 0.417, 0.9717], ["Ti", 0.3535, 0.5712, 0.5161], ["Ti", 0.3293, 0.8447, 0.9334], ["O", 0.9411, 0.1027, 0.8064], ["O", 0.1736, 0.103, 0.6333], ["O", 0.3716, 0.9364, 0.7686], ["O", 0.0167, 0.6118, 0.6195], ["Ti", 0.9258, 0.2638, 0.779], ["O", 0.7136, 0.7118, 0.0667], ["Ti", 0.4564, 0.9352, 0.1591], ["Ti", 0.3297, 0.0847, 0.6802], ["N", 0.125, 0.842, 0.6881], ["O", 0.5328, 0.8596, 0.5485], ["Ti", 0.68, 0.4826, 0.4831], ["O", 0.0774, 0.8502, 0.1765], ["N", 0.1749, 0.3409, 0.2161], ["O", 0.8217, 0.4631, 0.5643], ["O", 0.9548, 0.9975, 0.579], ["Ti", 0.7768, 0.3243, 0.0982], ["O", 0.3317, 0.7151, 0.8217], ["N", 0.0052, 0.4364, 0.3733], ["Ti", 0.9088, 0.5073, 0.2441], ["N", 0.6441, 0.7454, 0.3111], ["Ti", 0.8396, 0.9715, 0.766], ["O", 0.4287, 0.6491, 0.6342], ["O", 0.7372, 0.054, 0.6523], ["O", 0.4975, 0.1029, 0.6084], ["O", 0.3377, 0.2714, 0.63], ["O", 0.6378, 0.3123, 0.4941], ["Ti", 0.8251, 0.0451, 0.4999], ["Ti", 0.6404, 0.0683, 0.9873], ["Ti", 0.9627, 0.8284, 0.3124], ["Ti", 0.4486, 0.7952, 0.6987], ["O", 0.6286, 0.389, 0.992], ["Ti", 0.2784, 0.8677, 0.3701], ["N", 0.2228, 0.1717, 0.088], ["O", 0.9476, 0.8377, 0.9727], ["O", 0.6718, 0.2807, 0.2285], ["N", 0.3108, 0.9644, 0.5048], ["O", 0.8872, 0.1853, 0.4276], ["Ti", 0.4641, 0.4075, 0.0621], ["Ti", 0.9868, 0.4681, 0.5514], ["O", 0.7766, 0.4956, 0.1273], ["Ti", 0.6188, 0.1879, 0.6958], ["N", 0.5088, 0.5373, 0.4512], ["N", 0.2127, 0.4589, 0.5103]]}, "run_times": ["r²SCAN and HSE06 on the channel's crystal in our DFT code (8 atoms): 8 s on 16 vCPUs (Intel Xeon).", "melt and quench of the insulator on the channel with PET-MAD, 10 runs (280 atoms): 668 to 1,707 s each on 16 vCPUs (AMD EPYC, Intel Xeon).", "r²SCAN relaxation of the stack in our DFT code, 10 runs (376 atoms): 231 to 382 s each on 16 vCPUs (AMD EPYC, Intel Xeon).", "melt, quench and vibrations of the glass with PET-MAD, on its energy's gradient, 6 runs (107 atoms): 3,206 to 3,387 s each on 4 vCPUs (AMD EPYC).", "r²SCAN relaxation of the glass in our DFT code, 6 runs (107 atoms): 161 to 536 s each on 16 vCPUs (AMD EPYC, Intel Xeon).", "levels of the glass in our DFT code, once with HSE06 and twice with dielectric-dependent PBE0, 6 runs (107 atoms): 303 to 820 s each on 16 vCPUs (AMD EPYC, Intel Xeon)."]}